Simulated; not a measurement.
{"series": "Capture at the levels of Hf_Al in wurtzite AlN", "what_changes": "the charge", "about": "These values are gathered from the members' own records, and the series may have further members that aren't given here. A pair of members is compared in the methods that have both. The methods disagree on it if two put it in opposite orders, each by more than any stated margin, and it's otherwise too close to tell if one is within that margin. Signs are counted likewise. A percentage is null where the mean size is within the margin. Agreement between methods doesn't show that they're right.", "quantities": [{"quantity": "the level above the valence band, in eV", "methods_and_checks": ["DFT, in supercells of 120 to 224 sites, with the screened hybrid HSE06, r²SCAN with 1/ε∞ of exact exchange (DD-r²SCAN), the middle-range hybrid HISS and plain r²SCAN. Each has its own band edges and its own curves, along the line between the two charges' minima. A small v is a vacancy. HSE06's levels passed their lab check, missing 55 measured ones, mostly in Si, Ge and GaN, by 0.13 eV on average (10% of the gap), while HISS's and r²SCAN's failed it. HSE06's differences within a host missed by 0.14 eV, nearly their own mean size, its only three in oxides were about 0.4 eV too shallow, and no gate oxide or silicon nitride was checked."], "members": [{"member": "(+1/0)", "note": "Its own record has further notes.", "HSE06": 4.94, "DD-r²SCAN": 5.43, "HISS": 5.48, "r²SCAN": 4.34}, {"member": "(0/-1)", "note": "Its own record has further notes.", "HSE06": 5.44, "DD-r²SCAN": 5.98, "HISS": 6.01, "r²SCAN": 4.88}], "agreement": {"margin": 0.03, "all methods": {"on_each_member's_sign": {"agree": 2, "disagree": 0}, "on_each_pair's_order": {"disagree": 0}}, "DD-r²SCAN against HSE06": {"on_each_member's_sign": {"agree": 2, "disagree": 0}, "on_each_pair's_order": {"disagree": 0}, "mean_difference": 0.515, "mean_absolute_difference_as_percent_of_the_mean_size": 9.9, "mean_absolute_difference_in_changes_between_members_as_percent_of_their_mean_size": 10.0}, "HISS against HSE06": {"on_each_member's_sign": {"agree": 2, "disagree": 0}, "on_each_pair's_order": {"disagree": 0}, "mean_difference": 0.555, "mean_absolute_difference_as_percent_of_the_mean_size": 10.7, "mean_absolute_difference_in_changes_between_members_as_percent_of_their_mean_size": 6.0}, "r²SCAN against HSE06": {"on_each_member's_sign": {"agree": 2, "disagree": 0}, "on_each_pair's_order": {"disagree": 0}, "mean_difference": -0.58, "mean_absolute_difference_as_percent_of_the_mean_size": 11.2, "mean_absolute_difference_in_changes_between_members_as_percent_of_their_mean_size": 8.0}}}, {"quantity": "the mean of the two charges' relaxation energies, in eV", "methods_and_checks": ["DFT, in supercells of 120 to 224 sites, with the screened hybrid HSE06, r²SCAN with 1/ε∞ of exact exchange (DD-r²SCAN), the middle-range hybrid HISS and plain r²SCAN. Each has its own band edges and its own curves, along the line between the two charges' minima. A small v is a vacancy. These missed their lab check: 20 in HSE06, mostly in GaN, were too large by 0.17 eV on average (53% of their mean), as an offset and not a factor, though changes within a host were good to 28%."], "members": [{"member": "(+1/0)", "note": "Its own record has further notes.", "HSE06": 0.89, "DD-r²SCAN": 1.02, "r²SCAN": 0.94}, {"member": "(0/-1)", "note": "Its own record has further notes.", "HSE06": 0.86, "DD-r²SCAN": 0.93, "HISS": 0.91, "r²SCAN": 0.87}]}, {"quantity": "the classical barrier to capturing an electron, in eV, where the level is in the gap and the curves give one under 2.5", "methods_and_checks": ["DFT, in supercells of 120 to 224 sites, with the screened hybrid HSE06, r²SCAN with 1/ε∞ of exact exchange (DD-r²SCAN), the middle-range hybrid HISS and plain r²SCAN. Each has its own band edges and its own curves, along the line between the two charges' minima. A small v is a vacancy. These missed their lab check: half of 16 in HSE06 were 0.12 to 2.3 eV where the measured activation energy is under 0.09, so a high one doesn't show that the real capture is slow."], "members": [{"member": "(+1/0)", "note": "Its own record has further notes. HSE06's, DD-r²SCAN's and HISS's rest on an extended curve.", "HSE06": 0.01, "DD-r²SCAN": 0.06, "HISS": 0.02, "r²SCAN": 0.03}, {"member": "(0/-1)", "note": "Its own record has further notes.", "DD-r²SCAN": 0.02, "HISS": 0.02}]}]}